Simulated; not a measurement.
{"formula": "MgPd2Ga5", "space_group": "Immm", "property": "orbital make-up of the electronic states", "method": {"name": "r²SCAN, with Löwdin's projections of the states", "program": "our DFT code", "known_error": "In our tests on 61 crystals, our DFT code and VASP agreed within 0.05 eV on a centre and 1 point on a share nine times in ten, but another choice of orbitals often changes a share by 10 to 60% of itself, and typically moves a centre by 0.1 eV, or by 0.3 for an early metal's d and 0.7 for a metal's p."}, "notes": ["Our DFT code projects the states on free atoms' orbitals, made orthogonal by Löwdin's method, and our own script averages over energy, so counts and shares are approximate.", "A shell's centre is the mean energy of the middle 80% of its filled states, over all its element's atoms, and its marks are the means around their 10% and 90% points. Its count includes its share of the bonds, so a formally empty shell has one too.", "Energies are from the Fermi level, and states are counted down to −12 eV, or −17 for Ga 4s and Ga 4p. A shell may have gaps between its marks, so its centre is a mean and needn't be a level. Weight in a distant band can pull a mark far out, and the centre too.", "Densities of states are of both spins, and are converged to about 5%, except beside narrow peaks and in dips. Those at the Fermi level are averaged over about 0.1 eV, so beside a steep edge they take in its tail.", "The rest of the states lies in shells that aren't named, such as most elements' outer s, or in no orbital, as between the atoms. Most metals' empty p shells aren't projected on, so their neighbours' counts and shares take in part of that weight."], "structure": {"cell": {"a": 3.505, "b": 8.136, "c": 9.487}, "sites": [["Mg", "2a", 0, 0, 0], ["Pd", "4j", 0.5, 0, 0.2368], ["Ga", "2d", 0.5, 0, 0.5], ["Ga", "8l", 0, 0.2044, 0.3557]], "relaxed_in": "r²SCAN", "starting_structure": "a calculated one from the Alexandria database"}, "values": {"filled_shells": {"Pd 4d": {"electrons_per_atom": 9.3, "centre_eV": -3.96, "lower_mark_eV": -5.5, "upper_mark_eV": -2.3}, "Ga 4s": {"electrons_per_atom": 1.1, "centre_eV": -6.5, "lower_mark_eV": -10.3, "upper_mark_eV": -1.4}, "Ga 4p": {"electrons_per_atom": 2.1, "centre_eV": -4.1, "lower_mark_eV": -8.9, "upper_mark_eV": -0.8}}, "states_at_the_fermi_level_per_eV_per_atom": 0.31, "mean_states_per_eV_per_atom_in_ranges_from_the_fermi_level": {"−1.5 to 0 eV": 0.32, "−0.3 to 0 eV": 0.32, "0 to 0.3 eV": 0.32, "0 to 1.5 eV": 0.32}, "shares_at_the_fermi_level_percent": {"Ga 4p": 55, "Ga 4s": 18, "Pd 4d": 14, "the rest": 14}, "states_at_the_fermi_level_per_eV_per_atom_of_its_element": {"Pd 4d": 0.17, "Ga 4s": 0.088, "Ga 4p": 0.27}}, "ground_state": {"method": "r²SCAN", "program": "our DFT code", "energy_above_hull_meV_per_atom": 70, "magnetic_order": "none"}, "notes_on_the_results": {"notes": ["Within 1.5 eV of the Fermi level the density of states, per eV and atom and averaged over about 0.1 eV, is highest (0.37) at +0.30 eV. Within 1.5 eV of the Fermi level it is lowest (0.27) at +0.55 eV."]}, "run_times": {"this_property": ["Our DFT code, r²SCAN single point with density of states (8 atoms, 11×11×11 k-mesh, 20×20×20 k-mesh for the density of states): 55 s on 16 vCPUs (AMD EPYC)."]}}